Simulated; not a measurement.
{"formula": "HfFeIn5", "space_group": "P4/mmm", "property": "magnetic moments under pressure", "method": {"name": "r²SCAN, from cells of slightly less and more volume with the shape and atoms relaxed, at 0 K", "program": "dft", "known_error": "In our tests of r²SCAN on three strongly magnetic metals, the net moment's fall with pressure was within 12% of the measured one in two of them, but three times too small in YFe₂, and in 29 crystals whose d ln m/d ln V was 1 or more, another meta-GGA found no magnetic order in half, and typically differed by a factor of two in the rest."}, "notes": ["The values leave out spin–orbit coupling.", "The remaining notes are on the crystal's structure and ground state.", "r²SCAN puts the magnetic metals Cr, Fe and Co too low in energy beside many of their compounds, so one that has been made can seem unstable, most of all where that element is among its competing phases.", "r²SCAN can give a metal moments that are too large, or that the real one lacks, and can choose the wrong order."], "structure": {"cell": {"a": 4.501, "c": 7.375}, "sites": [["Hf", "1a", 0, 0, 0], ["Fe", "1b", 0, 0, 0.5], ["In", "1c", 0.5, 0.5, 0], ["In", "4i", 0, 0.5, 0.2971]], "relaxed_in": "r²SCAN", "starting_structure": "a guess, made by putting other elements into a known structure and scaling its cell"}, "values": {"log_moment_slope_with_log_volume": 1.08, "hydrostatic_bulk_modulus_GPa": 79.3}, "ground_state": {"method": "r²SCAN", "program": "dft", "energy_above_hull_meV_per_atom": 100, "magnetic_order": "antiferromagnetic"}, "notes_on_the_results": {"notes": ["With 2% less and more volume (steps of 0.02 in ln V), and the shape and atoms relaxed, in the same magnetic order, the pressure changes by +1.67 and −1.51 GPa, which is a bulk modulus of 79.3 GPa. Each 1% of volume changes a by 0.38% and c by 0.25%.", "The integral of the spin density's size, which is 0.44 μB per atom, changes by −2.20% when squeezed and by +2.13% when stretched, so d ln m/d ln V is 1.08."]}, "run_times": {"this_property": ["r²SCAN relaxation in a fixed cell, 5 runs (14 atoms, 288 k-points, spin-polarised): from 14 s (1 step) to 35 s (3 steps) on 16 vCPUs (AMD EPYC), summing to 1.9 min."]}}